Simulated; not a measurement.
{"formula": "AcGaIrO6", "space_group": "P312", "property": "magnetic ground state among collinear orders", "method": {"name": "r²SCAN", "program": "dft", "known_error": "On insulators without a U in our tests, it told rightly whether a magnet has a net moment or is an antiferromagnet in 124 of 135, missed measured ordered moments by 0.4 μB on average, and gave an order to 9 of 22 that really have none."}, "notes": ["The moments are spins alone, and a site's is that within a sphere whose radius is about 0.4 of its atom's shortest bond. That holds only a third to three quarters of a 4d or 5d ion's spin.", "The values with spin–orbit coupling rest on a further run, with no atom moved and the spins started along c. All the others leave it out.", "The magnetic orders were compared without spin–orbit coupling, which is strong on Ir, and can change which is lowest."], "caution": "Some of these results are doubtful; see the notes after them.", "structure": {"cell": {"a": 5.181, "c": 5.366}, "sites": [["Ga", "1a", 0, 0, 0], ["Ac", "1d", "1/3", "2/3", 0.5], ["Ir", "1e", "2/3", "1/3", 0], ["O", "6l", 0.3412, 0.0471, 0.7982]], "relaxed_in": "r²SCAN", "starting_structure": "a calculated one from the Alexandria database"}, "values": {"magnetic_order": "antiferromagnetic", "net_moment_μB_per_formula_unit": 0.0, "site_moments_μB": {"Ir": [1.13, -1.13], "O": [0.17, -0.17]}, "with_spin_orbit": {"sizes_of_spin_moments_μB": {"Ir": 1.06, "O": 0.16}}, "without_it_on_the_same_k_points": {"sizes_of_spin_moments_μB": {"Ir": 1.13, "O": 0.17}}, "list_of_orders": [{"order": "the ground state's order (spins opposed in 2/3 of the Ir–Ir pairs at 5.18 Å and none at 5.37 Å)", "energy_meV_per_magnetic_atom": -40}, {"order": "spins opposed in 2/3 of the Ir–Ir pairs at 5.18 Å and all at 5.37 Å", "energy_meV_per_magnetic_atom": -39}, {"order": "spins opposed in 2/3 of the Ir–Ir pairs at 5.18 Å and half at 5.37 Å", "energy_meV_per_magnetic_atom": -37}, {"order": "spins opposed in none of the Ir–Ir pairs at 5.18 Å and all at 5.37 Å", "energy_meV_per_magnetic_atom": -17.0}, {"order": "parallel spins", "energy_meV_per_magnetic_atom": 0}]}, "ground_state": {"method": "r²SCAN", "program": "dft", "energy_above_hull_meV_per_atom": 0}, "notes_on_the_results": {"notes": ["By their coarse meshes of k-points, the list's energies can be several meV off.", "The magnetic order is undecided, since the states that were compared may fill their orbitals differently. The values are for the one that ends lowest. Spins are opposed in 2/3 of the Ir–Ir pairs at 5.18 Å and in none at 5.37 Å. The spins form alternating (100) layers, 4.5 Å apart.", "This is the lowest state found from six collinear starts. The list's distances and energies, per Ir, are from rougher runs with fewer k-points, on the structure relaxed from parallel spins. With the two compared states relaxed and with the full k-points, this state lies 41 meV per Ir below parallel spins. The list leaves out the state without moments, which lies at +530. In the list, the state at 0 is a metal.", "This order drops a symmetry axis through the Ir ions, whose partly filled d level can then take a filling of its orbitals that parallel spins may have missed. So its difference from parallel spins may not be a coupling of the spins, and the order is in doubt.", "Without a U, the gap in r²SCAN of a compound with moments on an open d shell can be several times too narrow."]}}